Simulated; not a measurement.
{"title": "Selective deposition: the packing of a layer of SiMe₃(NMe₂) [(dimethylamino)trimethylsilane] on bare Ir(111)", "series": [{"series": "Selective deposition: a layer of SiMe₃(NMe₂) [(dimethylamino)trimethylsilane] on each surface", "what_changes": "the surface"}, {"series": "Selective deposition: a layer of each inhibitor on bare Ir(111)", "what_changes": "the inhibitor"}], "layer": "a layer of SiC₅H₁₄N from SiMe₃(NMe₂), held by C–Ir and N–Ir bonds", "equation": "SiMe₃(NMe₂) → SiC₅H₁₄N* + ½ H₂", "notation": "A star marks what is bound to the surface.", "method": {"slab": "The slab was cut from the bulk crystal, with 4 atomic layers. The lowest 2 are held at the bulk's places. Its pattern was then repeated in a wider cell. For this record DFT relaxed all but the 50 held atoms of the slab's 100 (Ir₁₀₀), in a periodic cell of 13.55 by 13.55 Å at 120° (1.59 nm²) that is 25 Å high.", "dft": "Plane-wave PAW DFT, with a cutoff of 570 eV (around which the plane waves fade out), a 2×2 mesh of k-points shifted from Γ by 0.5 and 0.5 of a step, Gaussian smearing of 0.2 eV and a dipole correction. Each gas is one molecule in a box, at the same cutoff. Structures were converged on r²SCAN+rVV10's own forces, nearly always to 0.04 eV/Å, and to 0.1 unless a doubt says otherwise, by our optimiser, in which a learned potential only chooses the next point. Each energy is then a single point with a search for lower electronic states, magnetic ones included. The values in optB88-vdW, rev-vdW-DF2 and RPBE are such single points on r²SCAN+rVV10's structures, and not those methods' own minima or saddles. RPBE has no dispersion term, so can put a state that dispersion binds, as it does a large adsorbed molecule, far too high.", "form": "Its form is the product of a first reaction on the clean face: scission of one of its C–H bonds. Our rule on r²SCAN+rVV10's rates picked it as the likeliest to last, of the forms that were calculated. The hydrogen that it leaves on the face is taken to go as H₂, with no barrier calculated. The fragment may well go on to lose more, which this layer leaves out.", "search": "Molecules were added one at a time, from 405 starts in all, which the potential PET-MAD (PET-MAD-S 1.6, learned from r²SCAN without spin), with D3(BJ) added, relaxed and ranked. The molecules could change their sites, and evenly spaced starts were tried too. The best were also annealed from 450 K with a second learned potential. At each listed coverage DFT took a few steps from the best few of each search, and relaxed the lowest. A lower packing may exist."}, "known_errors": ["This method's transition states missed our check against measurements: r²SCAN+rVV10 put 18 of 19, mostly of small molecules on silicon and metals, lower against the gas than experiments do, and was off by 0.38 eV on average (76% of their mean size, or 3.7 decades in a rate at 250 °C), and rev-vdW-DF2 by 0.30 eV (59%). A second check judged r²SCAN+rVV10's mean errors by pass marks that we fixed beforehand. Its measurements are mostly of small molecules, and its desorptions mostly of weakly bound ones, near 200 K. The 55 free-energy barriers to desorption from metals were 22% off, mostly too high, which passes, but is no better than guessing one value for all (rev-vdW-DF2 was 30% off, mostly too low, and misses). Without Au and Ag r²SCAN+rVV10's error is 32%, which would miss. The 31 on bare oxides and graphite were 18% off, which passes (rev-vdW-DF2 was 29% off, and misses). The 20 prefactors of desorption were 1.5 decades off, mostly too high, which only just passes, but is no better than guessing one value for all. The 16 free-energy barriers to a first reaction on metals were 26% off, mostly too low, which misses (rev-vdW-DF2 was 26% off, mostly too low, and misses). The 14 free-energy barriers to a layer's decomposition on metals were 51% off, mostly too high, which misses, and is no better than guessing one value for all (rev-vdW-DF2 was 50% off, and misses). The worst was four times too high, in a perfect layer that left its fragments no free site, and 3 more layers gave no value. The 10 chances that a precursor reacts at a collision were 4.2 decades off, too high in 8, which misses, and is no better than guessing one value for all (rev-vdW-DF2 was 4.0 decades off, too high in 8, and misses). About half of those references are our estimates from the dose that saturates a face, whereas the calculation is for its best site. The 12 chances that H₂ or CH₄ reacts at a collision with a metal were 1.6 decades off, too high in 12, which passes (rev-vdW-DF2 was 1.0 decades off, too high in 10, and passes). The 43 full layers' densities were 27% off, which misses. On metals the outcome was right for 42 of 43 molecules that react on heating, and 18 of 27 that leave whole, which misses. Another 5 of its slowest cases hadn't ended. No rate was checked for a precursor of Mo, Ru or Hf, on a native oxide, or for any precursor on a layer.", "Of 30 random early layers that were searched again, twice as hard and from another seed, 28 (nine on conductors) were compared in r²SCAN+rVV10, as the other two had since been given another form. The full layer's count changed in 10 (36%), by one molecule in seven and by two in three, so its density is rough. At the same coverage the mean energy of adding moved by 0.05 eV on average (4% of its mean size), either way. The first molecule's moved by over 0.1 eV in five, and by 0.69 eV (32%) at most.", "Every molecule takes one form, that of the first on the clean face, and counts only if it lies about as close to the face as that. Later reactions, such as further bonds to the face or cross-links, are left out, as are the barriers to adding each molecule. The cell holds a whole number of molecules, so the density comes in steps of 0.63 per nm². A real layer has disorder and gaps that so small a cell can't show.", "Energies are electronic ones, extrapolated to no smearing, with no zero-point, thermal or entropy terms and no spin–orbit coupling. They hold for this slab and coverage, and the slab's size wasn't varied for this case.", "These are calculated steps on ideal slabs, and no forecast of whether or where a film grows, even where the methods agree. A rule that we built on such steps called 22 of 50 published cases of selective deposition rightly (44%), where always saying “no selectivity” gets 25."], "coverages": {"about": "An energy of adding is the equation's, for each molecule that was added since the row before, and is negative where that is favourable. Heights are those of each molecule's top atom above the clean face's four highest heavy atoms. The hidden share and the widest opening (a circle's diameter) are of the molecules' van der Waals spheres, seen from straight above. The spacing is the mean distance to the nearest molecule's foot. Charges are Bader's, for each molecule's largest fragment. All but the energies are r²SCAN+rVV10's.", "in_order": [{"molecules": 0, "per_nm2": 0.0, "dipole_e_Å": 0.02, "work_function_eV": 5.64}, {"molecules": 1, "per_nm2": 0.6, "energy_of_adding_eV": {"r²SCAN+rVV10": -1.41, "rev-vdW-DF2": -1.06, "optB88-vdW": -1.09, "RPBE": 0.87}, "bonds_to_the_face": {"C–Ir": {"for_each_molecule": 1.0, "mean_Å": 2.11}, "N–Ir": {"for_each_molecule": 1.0, "mean_Å": 2.24}}, "heights_Å": [5.5], "spacing_Å": 13.6, "hidden_share": 0.27, "widest_opening_Å": 8.2, "charge_e": 0.03, "dipole_e_Å": 0.97, "work_function_eV": 4.56}, {"molecules": 2, "per_nm2": 1.3, "bonds_to_the_face": {"C–Ir": {"for_each_molecule": 1.0, "mean_Å": 2.11}, "N–Ir": {"for_each_molecule": 1.0, "mean_Å": 2.26}}, "heights_Å": [5.5, 5.5], "spacing_Å": 6.8, "hidden_share": 0.54, "widest_opening_Å": 7.8, "charge_e": -0.03, "dipole_e_Å": 1.53, "work_function_eV": 3.91}, {"molecules": 3, "per_nm2": 1.9, "is": "the full layer", "bonds_to_the_face": {"C–Ir": {"for_each_molecule": 1.0, "mean_Å": 2.11}, "N–Ir": {"for_each_molecule": 1.0, "mean_Å": 2.27}}, "heights_Å": [5.5, 5.5, 5.5], "spacing_Å": 6.3, "hidden_share": 0.81, "widest_opening_Å": 1.9, "charge_e": -0.09, "dipole_e_Å": 1.88, "work_function_eV": 3.51}, {"molecules": 4, "per_nm2": 2.5, "is": "one more than the full layer", "bonds_to_the_face": {"C–Ir": {"for_each_molecule": 1.0, "mean_Å": 2.11}, "N–Ir": {"for_each_molecule": 0.8, "mean_Å": 2.29}}, "heights_Å": [5.5, 5.5, 5.5, 6.6], "spacing_Å": 5.4, "hidden_share": 0.97, "widest_opening_Å": 0.9, "charge_e": -0.12, "dipole_e_Å": 1.77, "work_function_eV": 3.64}]}, "full_layer": {"criterion": "By our own criterion the layer is full once further molecules would each gain over 0.8 eV less than the first, on average. That is, roughly and within bounds of our own, how much more weakly a molecule could bind and still be taken up and stay at 200 °C.", "molecules": 3, "per_nm2": 1.9, "count_by_each_method_among_the_listed_coverages": {"r²SCAN+rVV10": 3, "rev-vdW-DF2": 3, "optB88-vdW": 3, "RPBE": 3}}, "values": [{"quantity": "the energy of adding the first molecule", "eV": {"r²SCAN+rVV10": -1.41, "rev-vdW-DF2": -1.06, "optB88-vdW": -1.09, "RPBE": 0.87}, "agreement": "The slab's 3 methods with dispersion agree on the sign, and span 0.35 eV, or 25% of r²SCAN+rVV10's value. RPBE, without dispersion, has the opposite sign to r²SCAN+rVV10."}, {"quantity": "the mean energy of adding a molecule, up to the full layer", "eV": {"r²SCAN+rVV10": -1.21, "rev-vdW-DF2": -0.9, "optB88-vdW": -0.98, "RPBE": 1.15}, "agreement": "The slab's 3 methods with dispersion agree on the sign, and span 0.31 eV, or 26% of r²SCAN+rVV10's value. RPBE, without dispersion, has the opposite sign to r²SCAN+rVV10."}], "notes": ["On a 3×3 mesh of k-points, r²SCAN+rVV10 moves the first molecule's energy by -0.01 eV (1%).", "On a 3×3 mesh of k-points, r²SCAN+rVV10 moves the full layer's mean energy by -0.02 eV (1%)."], "structure": {"about": "The full layer as r²SCAN+rVV10 relaxed it, in Å, without the hydrogens on carbon. The vacuum lies along +z.", "cell_in_the_plane": [[13.55, 0.0], [-6.78, 11.74]], "molecules": ["Si -3.87 11.93 15.71; C -3.82 13.51 14.78; C -5.50 11.03 15.85; C -3.38 12.27 17.50; C -1.27 11.28 15.46; N -2.60 10.83 14.99; C -2.78 9.45 15.49", "Si 4.20 7.32 15.70; C 4.09 8.90 14.77; C 2.63 6.32 15.84; C 4.69 7.70 17.48; C 6.83 6.81 15.45; N 5.53 6.27 14.99; C 5.42 4.90 15.53", "Si -2.63 2.88 15.70; C -2.69 1.29 14.78; C -2.13 2.53 17.48; C -4.23 3.83 15.83; C -1.48 5.34 15.51; N -1.33 3.97 14.98; C -0.02 3.47 15.46"], "atoms_of_the_face_that_they_are_bonded_to": "Ir 2.72 1.59 12.69; Ir 5.44 6.26 12.72; Ir -2.70 10.93 12.71; Ir 10.84 1.54 12.68; Ir -1.36 3.93 12.72; Ir 4.06 8.64 12.67"}, "run_times": ["search for a layer's packing with the learned potential PET-MAD and D3(BJ), 5 runs (121 to 205 atoms): 178 to 912 s each on 32 vCPUs (Intel Xeon).", "r²SCAN+rVV10 relaxation, with the learned potential PET-MAD choosing the steps, 3 runs (100 to 142 atoms): 91 to 235 s each on 16 vCPUs (AMD EPYC).", "r²SCAN+rVV10 single point, with a search for lower electronic states, 7 runs (100 to 184 atoms): 1,707 to 5,608 s each on 16 vCPUs (AMD EPYC, Intel Xeon).", "anneals by molecular dynamics, and relaxations with a learned potential, and not DFT, 4 runs (121 to 184 atoms): 135 to 181 s each on one shared H100.", "r²SCAN+rVV10 start of a relaxation, with the learned potential PET-MAD choosing the steps, 19 runs (121 to 184 atoms): 221 to 855 s each on 16 vCPUs (AMD EPYC, Intel Xeon).", "r²SCAN+rVV10 relaxation of a molecule in the DFT code, with the learned potential PET-MAD choosing the steps, 2 runs (2 to 22 atoms): 24 to 67 s each on 8 vCPUs (AMD EPYC).", "r²SCAN+rVV10 single point of a molecule in the DFT code, with a search for lower electronic states, 2 runs (2 to 22 atoms): 29 to 70 s each on 8 vCPUs (AMD EPYC).", "search for a layer's weakest molecule with the learned potential PET-MAD and D3(BJ) (163 atoms): 35 s on 16 vCPUs (Intel Xeon).", "rev-vdW-DF2 single point, with a search for lower electronic states, 5 runs (100 to 184 atoms): 920 to 2,371 s each on 16 vCPUs (AMD EPYC, Intel Xeon).", "optB88-vdW single point, with a search for lower electronic states, 5 runs (100 to 184 atoms): 904 to 2,407 s each on 16 vCPUs (AMD EPYC, Intel Xeon).", "RPBE single point, with a search for lower electronic states, 5 runs (100 to 184 atoms): 650 to 1,255 s each on 16 vCPUs (AMD EPYC, Intel Xeon).", "rev-vdW-DF2 single point of a molecule in the DFT code, with a search for lower electronic states, 2 runs (2 to 22 atoms): 18 to 32 s each on 8 vCPUs (AMD EPYC).", "optB88-vdW single point of a molecule in the DFT code, with a search for lower electronic states, 2 runs (2 to 22 atoms): 18 to 32 s each on 8 vCPUs (AMD EPYC).", "RPBE single point of a molecule in the DFT code, with a search for lower electronic states, 2 runs (2 to 22 atoms): 11 to 19 s each on 8 vCPUs (AMD EPYC).", "r²SCAN+rVV10 single point, with a search for lower electronic states, 3 runs (100 to 163 atoms): 1,423 to 2,528 s each on 32 vCPUs (Intel Xeon)."]}